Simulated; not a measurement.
{"formula": "Y2AgIn3", "space_group": "P3m1", "property": "electric field gradients and quadrupole couplings", "method": {"name": "r²SCAN", "program": "dft", "known_error": "In our tests on 74 crystals, 83 quadrupole couplings of various elements lay typically 10% from the measured ones, and within 25% four times in five, though small ones can be far off."}, "notes": ["The gradients are for atoms at rest. Vzz is the tensor's principal value of largest size. A coupling is the size of eQVzz/h, for the isotope's tabulated quadrupole moment Q (Stone, IAEA, INDC(NDS)-0833, 2021). A site's number counts its element's sites in the structure's order.", "Spin–orbit coupling is left out, which can move the gradients at and beside In. In our tests it moved some heavy elements' by next to nothing, and Bi's in Bi₂Se₃ by over half."], "caution": "Some of these results are doubtful; see the notes after them.", "values": {"sites": {"Y1": {"Vzz_1e21_V_per_m2": -1.57, "asymmetry": 0.0}, "Y2": {"Vzz_1e21_V_per_m2": -3.02, "asymmetry": 0.0}, "Ag": {"Vzz_1e21_V_per_m2": 4.0, "asymmetry": 0.0}, "In1": {"Vzz_1e21_V_per_m2": -0.78, "asymmetry": 0.0, "Vzz_axis": "along c (towards a neighbouring Ag)", "isotope": "115In", "quadrupole_coupling_size_MHz": 14.6, "highest_NQR_line_MHz": 2.43}, "In2": {"Vzz_1e21_V_per_m2": 17.0, "asymmetry": 0.0, "Vzz_axis": "along c", "isotope": "115In", "quadrupole_coupling_size_MHz": 316, "highest_NQR_line_MHz": 52.7}, "In3": {"Vzz_1e21_V_per_m2": 3.77, "asymmetry": 0.0, "Vzz_axis": "along c (towards a neighbouring In)", "isotope": "115In", "quadrupole_coupling_size_MHz": 70.4, "highest_NQR_line_MHz": 11.7}}}, "structure": {"cell": {"a": 4.781, "c": 7.524}, "sites": [["Y", "1a", 0, 0, 0], ["Y", "1a", 0, 0, 0.4679], ["Ag", "1b", "1/3", "2/3", 0.1859], ["In", "1b", "1/3", "2/3", 0.7885], ["In", "1c", "2/3", "1/3", 0.256], ["In", "1c", "2/3", "1/3", 0.6756]], "relaxed_in": "r²SCAN", "starting_structure": "a guess, made by putting other elements into another crystal's structure, and relaxing or resizing it with learned potentials"}, "ground_state": {"method": "r²SCAN", "program": "dft", "energy_above_hull_meV_per_atom": 0, "magnetic_order": "none"}, "notes_on_the_results": {"notes": ["By Löwdin's projections, In1's p orbital along the axis of Vzz holds 0.87 electrons, and the two across it 0.78 each on average; In2's p orbital along the axis of Vzz holds 0.69 electrons, and the two across it 0.99 each on average; In3's p orbital along the axis of Vzz holds 0.74 electrons, and the two across it 0.79 each on average. These counts move charge from anions to cations, so they compare only between sites with like neighbours, and to about 0.03 electron. In our tests such counts followed large changes of a gradient, but not always those of about 10%.", "At Y1, Y2 and Ag, a coarser mesh of k-points may change the gradient by up to a quarter, or by 0.04 × 10²¹ V/m² where it is small."]}, "run_times": {"this_property": ["r²SCAN single point with electric field gradients (6 atoms, 3,179 k-points): 15 s on 16 vCPUs (AMD EPYC).", "r²SCAN single point with electric field gradients (6 atoms, 1,521 k-points): 28 s on 4 vCPUs (AMD EPYC).", "r²SCAN single point (6 atoms, 756 k-points): 22 s on 4 vCPUs (AMD EPYC).", "Together these used 7.3 vCPU-minutes."]}}